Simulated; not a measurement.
{"formula": "EuV2O6(IO3)", "space_group": "Pbcm", "property": "effective masses", "method": {"name": "r²SCAN without spin–orbit coupling or phonons, as the bare bands' conductivity masses, averaged over each edge's carriers at 300 K", "program": "The DFT code and BoltzTraP2 26.3.1"}, "notes": ["A carrier's mass is the harmonic mean over directions.", "The distance to the next band is the least at one k-point, among the states within 0.1 eV of the edge.", "The masses are averaged over magnetic domains.", "A density-of-states mass is that of one band with both spins which would hold as many carriers.", "Spin–orbit coupling on its heavy atoms can change the masses markedly.", "The moments are held in their order, which a real crystal may have lost at 300 K. Another order, even of nearly the same energy, can halve or double a heavy mass.", "Values are capped at 50 mₑ. A heavier mass is only rough, and the interpolation's noise can make it far too light.", "Coordinates of k are in the reciprocal axes of the conventional cell.", "The remaining notes are on the crystal's structure and ground state.", "r²SCAN puts Eu's filled 4f levels too high, which narrows the gap of a compound of divalent Eu or closes it, and its volume can be 5% too small. It also binds trivalent Eu too weakly, by about 0.6 eV for each Eu atom beyond its usual error, in our test against measurement.", "Beside the open 4f shell of trivalent Ce, Eu or Yb, the gap in r²SCAN usually opens at the 4f levels, and was 4 to 8 times too narrow in our tests on five oxides.", "r²SCAN can choose the wrong magnetic order, or give one to a crystal that really has none."], "caution": "Some of these results are doubtful; see the notes after them.", "values": {"electron_mass_mₑ": "over 50", "electron_masses_by_direction_mₑ": {"along c": 24, "along a": "over 50", "along b": "over 50"}, "electron_density_of_states_mass_mₑ": 15, "effective_density_of_conduction_states_at_300_K_per_cm3": 1.5e+21, "conduction_bottom_at": "near k = (0.22, 0, 0.47)", "distance_to_the_next_conduction_band_of_its_spin_eV": 0.0, "distance_to_the_conduction_bottom_of_the_other_spin_eV": 2.34, "hole_mass_mₑ": 6.6, "hole_masses_by_direction_mₑ": {"along b": 4.1, "along a": 8.9, "along c": 10}, "hole_density_of_states_mass_mₑ": 4.4, "effective_density_of_valence_states_at_300_K_per_cm3": 2.3e+20, "valence_top_at": "Γ", "distance_to_the_next_valence_band_of_its_spin_eV": 0.0, "distance_to_the_valence_top_of_the_other_spin_eV": 0.08}, "structure": {"cell": {"a": 6.971, "b": 14.329, "c": 7.187}, "sites": [["Eu", "4d", 0.1499, 0.0463, 0.25], ["V", "4c", 0.4642, 0.25, 0], ["V", "4d", 0.1765, 0.7708, 0.25], ["I", "4d", 0.2962, 0.4446, 0.25], ["O", "4c", 0.7422, 0.25, 0], ["O", "4d", 0.0066, 0.6921, 0.25], ["O", "4d", 0.0779, 0.8754, 0.25], ["O", "4d", 0.4721, -0.0012, 0.25], ["O", "4d", 0.4672, 0.7795, 0.25], ["O", "8e", 0.1733, 0.5122, 0.0691], ["O", "8e", 0.3297, 0.1575, 0.0454]], "relaxed_in": "r²SCAN", "starting_structure": "a measured one from the Crystallography Open Database"}, "ground_state": {"method": "r²SCAN", "program": "dft", "energy_above_hull_meV_per_atom": 8, "magnetic_order": "ferromagnetic", "kind_of_order_is_decided_in_this_method": false}, "notes_on_the_results": {"notes": ["Electrons, whose edge lies at a point near k = (0.22, 0, 0.47): 24.4 mₑ along c, 400 along a and 580 along b, with a harmonic mean of 66. Their density-of-states mass, that of one band with both spins which would hold as many carriers as all their valleys do, is 15.1 mₑ. At the edge's own wavevector, the next band of its spin lies 0.01 eV higher. Among the states within 0.1 eV of the edge, that vertical distance falls to zero. The other spin's edge lies about 2.34 eV higher.", "HSE06 puts the conduction bottom at zone-boundary point k = (0.5, 0.5, 0.5), so the electrons' masses may differ from these.", "The gap of these bands, 0.36 eV, is well under HSE06's, 2.70, so their edges may be other states than the real ones, or have other shapes.", "The remaining notes are on the crystal's structure and ground state.", "Its Eu has a moment of about 6 μB, which marks it as trivalent, or nearly so. The real trivalent ion has no moment in its ground state, since its orbital moment, which is left out here, cancels its spin. r²SCAN also puts its one empty majority-spin 4f level at or just above the Fermi level, which closes any real gap or makes it far too narrow.", "The magnetic order is undecided, since the lowest states are too close to rank with confidence.", "A distortion to a lower symmetry shifts atoms by up to 0.03 Å, which is averaged out in the structure that is given.", "The ground state's band edges weren't searched for again with spin–orbit coupling, so its gap with that may be too wide."], "on_the_method": {"known_error": "We have no test on magnets or on bands as narrow as its electrons' and holes', whose masses depend strongly on the functional, and whose real carriers often hop as small polarons."}}, "run_times": {"this_property": ["r²SCAN single point with band energies, 11 runs (52 atoms, 64 k-points, spin-polarised): from 72 s (bands at 2 k-points) to 7.9 min (bands at 160 k-points) on 16 vCPUs, summing to 41 min.", "BoltzTraP2, band interpolation and Boltzmann transport (52 atoms, 26 bands, 424 irreducible k-points): 14 s on 4 vCPUs (Intel Xeon).", "Together these used 11 vCPU-hours."]}}